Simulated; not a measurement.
{"formula": "BaYCuTe2Se", "space_group": "Cmcm", "property": "electronic permittivity and Born charges", "method": {"name": "HSE06 perturbation theory, with the ions held, on the structure from r²SCAN+rVV10", "program": "dft", "known_error": "In our tests of HSE06 on 19 crystals without moments, the electronic permittivity was typically 2% from the measured one, and at worst 35% too low."}, "notes": ["The indices and the reflectance, at normal incidence, hold well below the gap and above the vibrations, and the polarisability is by Clausius and Mossotti's relation. A single permittivity is a mean over directions, and the single index and the reflectance follow from the mean electronic permittivity. The principal indices are listed lowest first, and the birefringence is their spread.", "Tensors have x along a and y in the plane of a and b, and a Born tensor is that of the atom at its site's listed position, with a row for each direction of the field.", "The structure's stability wasn't tested in HSE06.", "The values leave out spin–orbit coupling.", "The remaining notes are on the crystal's structure and ground state.", "r²SCAN+rVV10 puts Cu's and Ag's filled d levels too high, so such a compound's gap is typically 0.6 to 1.1 eV too narrow, and can close.", "With spin–orbit coupling a gap in r²SCAN+rVV10 is usually too narrow, so it needn't be nearer the real one than the gap without."], "caution": "Some of these results are doubtful; see the notes after them.", "structure": {"cell": {"a": 4.327, "b": 14.663, "c": 10.849}, "sites": [["Ba", "4c", 0, 0.2693, 0.25], ["Y", "4a", 0, 0, 0], ["Cu", "4c", 0, 0.5293, 0.25], ["Te", "8f", 0, 0.3595, 0.5609], ["Se", "4c", 0, 0.9383, 0.25]], "relaxed_in": "r²SCAN+rVV10", "starting_structure": "a calculated one from the Open Quantum Materials Database"}, "values": {"electronic_permittivity": 7.39, "refractive_index": 2.72, "principal_refractive_indices": [2.657, 2.734, 2.761], "birefringence": 0.104, "reflectance_below_the_gap": 0.213, "electronic_polarisability_Å3_per_formula_unit": 28.0, "electronic_permittivity_tensor": [[7.62, 0, 0], [0, 7.06, 0], [0, 0, 7.48]], "born_charges_e": [{"site": "Ba", "mean": 2.91, "tensor": [[2.46, 0, 0], [0, 3.5, 0], [0, 0, 2.78]]}, {"site": "Y", "mean": 3.72, "tensor": [[4.32, 0, 0], [0, 2.59, 0.42], [0, 0.27, 4.26]]}, {"site": "Cu", "mean": 0.64, "tensor": [[0.8, 0, 0], [0, 0.53, 0], [0, 0, 0.58]]}, {"site": "Te", "mean": -2.36, "tensor": [[-2.67, 0, 0], [0, -2.29, 0.25], [0, 0.39, -2.13]]}, {"site": "Se", "mean": -2.55, "tensor": [[-2.24, 0, 0], [0, -2.04, 0], [0, 0, -3.35]]}]}, "ground_state": {"method": "r²SCAN+rVV10", "program": "dft", "energy_above_hull_meV_per_atom": 0, "magnetic_order": "none"}, "notes_on_the_results": {"notes": ["Those differ slightly, which adds to the error of any difference between the runs, and can by itself fail a check.", "The field's k-mesh was a little too coarse. So HSE06's response is corrected by two thirds of the change that r²SCAN shows from that mesh to a converged one, since HSE06's electronic permittivity changed by about that share in our tests. Uncorrected, the mean electronic permittivity is 7.16.", "Where the gap without exact exchange is narrow or closed, as it is here, HSE06's electronic permittivity can be far off."]}, "run_times": {"this_property": ["HSE06 single point (12 atoms, 24 k-points): 24 s on 16 vCPUs (AMD EPYC).", "HSE06 DFPT permittivity and Born charges with their ground state (12 atoms, 24 k-points): 19 min on 32 vCPUs (AMD EPYC).", "r²SCAN DFPT permittivity and Born charges with their ground state (12 atoms, 24 k-points): 85 s on 16 vCPUs (AMD EPYC).", "r²SCAN DFPT permittivity and Born charges with their ground state (12 atoms, 80 k-points, 240-point k-mesh for the density and further k-points of its own for the field's response): 2.0 min on 16 vCPUs (AMD EPYC).", "Together these used 11 vCPU-hours."]}}